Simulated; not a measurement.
{"formula": "Mo3Al8", "space_group": "C2/m", "property": "plasma frequency and Fermi velocity", "method": {"name": "r²SCAN", "program": "The DFT code and BoltzTraP2 26.3.1", "known_error": "In our tests on 28 metals, its plasma frequencies missed the measured ones by 13% in the median and were mostly too high, most of all in the magnets Fe and FeSn, at 1.7 and 2.6 times the measured."}, "notes": ["BoltzTraP2 interpolated the bands from 2452 irreducible k-points. The sums over the Fermi surface are at 300 K, without spin–orbit coupling. The plasma frequency is Drude's, unscreened. All electrons are taken to have one mean free path λ, which isn't calculated. Correlations that make electrons heavier are left out."], "caution": "Some of these results are doubtful; see the notes after them.", "structure": {"cell": {"a": 9.175, "b": 3.632, "c": 10.026, "beta": 100.91}, "sites": [["Mo", "2a", 0, 0, 0], ["Mo", "4i", 0.0947, 0, 0.6595], ["Al", "4i", 0.1865, 0, 0.2777], ["Al", "4i", 0.2724, 0, 0.9098], ["Al", "4i", 0.3681, 0, 0.5417], ["Al", "4i", 0.4603, 0, 0.1795]], "relaxed_in": "r²SCAN", "starting_structure": "a calculated one from the Materials Project"}, "values": {"plasma_frequency_eV": 0.51, "rms_fermi_velocity_1e5_m_per_s": 2.11, "resistivity_times_mean_free_path_1e-16_ohm_m2": 459, "lowest_plasma_frequency_eV": 0.39, "highest_plasma_frequency_eV": 0.6, "resistivity_times_mean_free_path_along_best_axis_1e-16_ohm_m2": 359, "resistivity_times_mean_free_path_along_worst_axis_1e-16_ohm_m2": 656}, "ground_state": {"method": "r²SCAN", "program": "dft", "energy_above_hull_meV_per_atom": 0, "magnetic_order": "none"}, "notes_on_the_results": {"notes": ["The plasma frequency is 0.60 eV at 30° from the normal to the bc plane, 0.51 at 30° from c and 0.39 along b, with a root mean square of 0.51.", "The resistivity times λ is 359 × 10⁻¹⁶ Ω m² at 16° from the normal to the bc plane, 450 at 16° from c and 656 along b, with a harmonic mean of 459.", "In this method it has few carriers, whose number rests on a slight overlap of the bands, so these figures are only rough.", "The remaining notes are on the crystal's structure and ground state.", "The ground state's bands, in r²SCAN, touch or overlap only slightly, and that functional can close a real gap."]}, "run_times": {"this_property": ["r²SCAN single point with band energies, 8 runs (11 atoms, 300 k-points): from 7 s (bands at 137 k-points) to 27 s (bands at 1,226 k-points) on 16 vCPUs (AMD EPYC), summing to 2.1 min.", "BoltzTraP2, band interpolation and Boltzmann transport, 4 runs (11 atoms, 3 bands): from 4 s (137 irreducible k-points) to 39 s (2,452 irreducible k-points) on 4 vCPUs (AMD EPYC), summing to 53 s.", "Together these used 37 vCPU-minutes."]}}